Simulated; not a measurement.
{"formula": "Fe3Ta2S8", "space_group": "Pbam", "property": "band gap", "method": {"name": "HSE06, without phonons or spin–orbit coupling", "program": "dft", "known_error": "In our tests on 44 magnetic insulators of 3d metals, HSE06 missed the measured gap, mostly an edge of absorption, by 0.7 eV on average, and was usually too wide."}, "notes": ["The least direct gap is taken within one spin.", "HSE06 can open a false gap in a magnetic chalcogenide, pnictide or intermetallic compound of V, Cr, Fe, Co or Ni that is really a metal, or make a real gap far too wide: in one of our tests three times the measured one.", "HSE06 with spin–orbit coupling isn't set up here for magnets.", "Spin–orbit coupling, which is left out, may change this gap.", "Coordinates of k are in the reciprocal axes of the conventional cell.", "The remaining notes are on the crystal's structure and ground state.", "Without a U, r²SCAN can turn an insulating sulfide or selenide with moments into a metal, as r²SCAN did GaV₄S₈ in our tests, though most such metals had no gap in HSE06 either.", "r²SCAN can give a metal moments that are too large, or that the real one lacks, and can choose the wrong order."], "caution": "Some of these results are doubtful; see the notes after them.", "structure": {"cell": {"a": 10.515, "b": 14.547, "c": 3.281}, "sites": [["Fe", "2a", 0, 0, 0], ["Fe", "4g", 0.1422, 0.2718, 0], ["Ta", "4h", 0.1927, 0.8756, 0.5], ["S", "4g", 0.0192, 0.846, 0], ["S", "4g", 0.2137, 1.001, 0], ["S", "4h", 0.0744, 0.3684, 0.5], ["S", "4h", 0.2328, 0.711, 0.5]], "relaxed_in": "r²SCAN", "starting_structure": "a guess, made by putting other elements into another crystal's structure, and relaxing or resizing it with learned potentials"}, "values": {"band_gap_eV": 0.69, "gap_type": "indirect", "valence_top_at": "Γ", "conduction_bottom_at": "zone-boundary point k = (0, 0, 0.5)", "least_direct_gap_eV": 0.75, "least_direct_gap_at": "zone-boundary point k = (0, 0, 0.5)", "band_gap_with_spin_orbit_eV": null}, "ground_state": {"method": "r²SCAN", "program": "dft", "energy_above_hull_meV_per_atom": 56, "band_gap_eV": 0.0, "band_gap_with_spin_orbit_eV": 0.0, "magnetic_order": "ferromagnetic"}, "notes_on_the_results": {"notes": ["Both edges belong to the minority spin.", "HSE06's state is the lower of two that were found with the d or f orbitals filled differently, by 2 meV per atom.", "The structure was relaxed as a metal's, since r²SCAN leaves it no gap."]}, "run_times": {"this_property": ["HSE06 single point with band energies, 3 runs (26 atoms, 32 k-points, spin-polarised): from 1.9 min to 2.7 min (both of those: bands at 13 k-points) on 32 vCPUs (AMD EPYC), summing to 7.2 min.", "PBEsol+U single point, 2 runs (26 atoms, 6 k-points, spin-polarised): 14 to 18 s each on 4 vCPUs (AMD EPYC).", "PBEsol+U search for the lowest filling of the orbitals (26 atoms, 6 k-points, spin-polarised, light settings): 4.0 min on 4 vCPUs (AMD EPYC).", "Together these used 4.1 vCPU-hours."]}}